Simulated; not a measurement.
{"formula": "Ba3Sr6In", "space_group": "P2_1/m", "property": "magnetic ground state among collinear orders", "method": {"name": "r²SCAN", "program": "dft", "known_error": "On metals with no moment on V to Ni or in an f shell in our tests, it told rightly whether a magnet has a net moment or is an antiferromagnet in 4 of 7, gave moments to 7 of 18 that have no magnetic order, and made weak magnets' moments several times too large. Its competing phases and elements may have used any of our builds. Put on one zero, their energies agreed within 0.13 meV per atom in nine of ten, but about one magnetic run in fifty ended in another state."}, "notes": ["The moments are spins alone, and a site's is that within a sphere whose radius is about 0.4 of its atom's shortest bond.", "A label such as Ba1 counts that element's sites, in the structure's order."], "caution": "Some of these results are doubtful; see the notes after them.", "structure": {"cell": {"a": 14.611, "b": 4.278, "c": 17.653, "beta": 93.52}, "sites": [["Ba", "2e", 0.0308, 0.25, 0.2955], ["Ba", "2e", 0.1062, 0.25, 0.0784], ["Ba", "2e", 0.4376, 0.25, 0.8113], ["Sr", "2e", 0.2253, 0.25, 0.6605], ["Sr", "2e", 0.3774, 0.25, 0.0394], ["Sr", "2e", 0.5501, 0.25, 0.4138], ["Sr", "2e", 0.6909, 0.25, 0.6969], ["Sr", "2e", 0.812, 0.25, 0.1239], ["Sr", "2e", 0.8714, 0.25, 0.5162], ["In", "2e", 0.3113, 0.25, 0.4658]], "relaxed_in": "r²SCAN", "starting_structure": "a calculated one from the Alexandria database"}, "values": {"magnetic_order": "ferrimagnetic", "kind_of_order_is_decided_in_this_method": false, "net_moment_μB_per_formula_unit": 0.04, "magnetisation_T": 0.001, "site_moments_μB": {"Ba1": [0.19, -0.14], "Ba2": [0.04, -0.04], "Ba3": [0.06, -0.01], "Sr2": [0.01, -0.04], "Sr3": [0.04, -0.04], "Sr4": [0.02, -0.02], "Sr5": -0.06, "Sr6": [0.05, -0.05]}, "spin_polarisation_at_fermi_level_percent": -34}, "ground_state": {"method": "r²SCAN", "program": "dft", "energy_above_hull_meV_per_atom": 73}, "notes_on_the_results": {"notes": ["By their coarse meshes of k-points, the list's energies can be several meV off.", "The polarisation is averaged over about 0.1 eV, and is negative since it favours the minority spin.", "The magnetic order is undecided, since a rougher run with opposed spins, which are slight within the atomic spheres, ended near or below parallel spins and wasn't followed up. The values are for the lowest of the other states. Spins are parallel out to 4.28 Å, and opposed in all of the Ba1–Ba1 pairs at 7.64 Å and in none at 8.56 Å. DFT often gives a metal weak moments that the real one lacks, so this one's may not be real.", "No state is clearly lower than this one, of those found from 12 collinear starts. The list's distances and energies, per magnetic atom, are from rougher runs with fewer k-points, on the structure relaxed from parallel spins. The list leaves out further states, from +32 up. One rougher run, whose opposed spins are slight within the atomic spheres, ended 0.1 meV per magnetic atom above parallel spins, and isn't counted among the other states. So parallel spins may lead by less or not at all. The atoms that count as magnetic here are 1/3 of the Ba.", "In its magnetic order, a distortion shifts atoms by up to 0.08 Å, which is averaged out in the structure that is given."]}}